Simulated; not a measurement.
{"formula": "CsSc(SeO3)2", "space_group": "Pnma", "property": "relaxed structure and ground state", "method": {"name": "BLYP", "program": "dft", "in_general": "The crystal is relaxed with density functional theory in a plane-wave PAW code, using BLYP, a GGA functional, with spin. DFT starts from a learned potential's guess (PET-MAD or PET-OMat) where that lies near the starting structure, and from the starting structure too where the guess goes far. A few collinear magnetic orders are tried wherever a moment survives, and the relaxation keeps the starting symmetry unless such an order lowers it. All this is at 0 K, for perfectly ordered crystals, without zero-point energy, spin–orbit coupling, a Hubbard U or long-range dispersion forces."}, "values": {"volume_Å3_per_atom": 19.45, "density_g_per_cm3": 3.69, "formation_energy_eV_per_atom": -1.763, "band_gap_eV": 4.07, "least_direct_gap_eV": 4.07, "magnetic_order": "none"}, "structure": {"cell": {"a": 18.401, "b": 5.739, "c": 7.367}, "sites": [["Cs", "4c", 0.0965, 0.25, 0.12], ["Sc", "4c", 0.3689, 0.25, 0.1184], ["Se", "4c", 0.0347, 0.25, 0.6036], ["Se", "4c", 0.2461, 0.25, 0.5337], ["O", "4c", 0.3049, 0.25, 0.3508], ["O", "4c", 0.4405, 0.25, 0.8781], ["O", "8d", 0.059, 0.0125, 0.7379], ["O", "8d", 0.1902, 0.0161, 0.4831]], "relaxed_in": "BLYP", "starting_structure": "a measured one from the Crystallography Open Database", "before_relaxation": {"space_group": "Pnma", "cell": {"a": 17.48, "b": 5.604, "c": 6.992}, "sites": [["Cs", "4c", 0.1062, 0.25, 0.1306], ["Sc", "4c", 0.3698, 0.25, 0.1471], ["Se", "4c", 0.0311, 0.25, 0.6101], ["Se", "4c", 0.2518, 0.25, 0.5848], ["O", "4c", 0.3151, 0.25, 0.407], ["O", "4c", 0.4344, 0.25, 0.8851], ["O", "8d", 0.0524, 0.0128, 0.7529], ["O", "8d", 0.1965, 0.0184, 0.5241]]}}, "measured": ["Measured at 298 K: a = 17.480 Å, b = 5.604 Å and c = 6.992 Å (Song and Ok, Inorganic Chemistry, 2015; COD 4342921). The relaxed volume is 13.6% larger. In the measured cell, the relaxed fractional coordinates put the farthest atom 0.43 Å from its measured place."], "notes_on_the_results": {"notes": ["Relaxed CsSc(SeO₃)₂: space group Pnma, 40 atoms in the primitive cell, 19.45 Å³ per atom, 3.69 g/cm³", "Neighbours: Cs has 10 O (8 at 3.20 to 3.51 and 2 at 3.93 Å) and 1 Se at 3.74 Å [1 more Se at 3.97 Å]. Sc has 6 O at 2.08 to 2.21 Å [ScO₆ octahedron, angles 86 to 96°]. Se1 has 3 O at 1.74 Å and 1 Cs at 3.74 Å. Se2 has 3 O at 1.73 Å [SeO₃ trigonal pyramid]. O1 has 1 Se at 1.73 Å, 1 Sc at 2.08 Å (Se–O–Sc 176°) and 2 Cs at 3.93 Å. O2 and O3 have 1 Se at 1.74 Å, 1 Sc at 2.19 to 2.21 Å (Se–O–Sc 118 to 122°) and 2 Cs at 3.20 to 3.51 Å. O4 has 1 Se at 1.73 Å, 1 Sc at 2.12 Å (Se–O–Sc 140°) and 1 Cs at 3.45 Å.", "DFT ends in this structure from a learned potential's guess, which lay near the starting structure.", "Formation energy: −1.763 eV per atom, from bcc Cs (space group Im-3m), hcp Sc (space group P6_3/mmc), trigonal Se (space group P3_121) and O₂ molecules.", "Magnetism: no moments survive from a start with parallel spins.", "Band gap (BLYP): 4.07 eV, direct, at Γ. The conduction bands are as low at a point near k = (0, 0, 0.21), to within 0.01 eV. Here k is in the reciprocal axes of the conventional cell."]}, "run_times": {"this_calculation": ["The learned potential PET-MAD, first guess at the structure, which DFT may not use (40 atoms): 14 s on 4 vCPUs (AMD EPYC).", "BLYP single point (40 atoms, 16 k-points, spin-polarised): 1.7 min on 4 vCPUs (Intel Xeon).", "BLYP single point (40 atoms, 60 k-points): 14 s on 16 vCPUs (AMD EPYC).", "BLYP relaxation (40 atoms, 16 k-points, 9 steps): 28 s on 16 vCPUs (AMD EPYC).", "BLYP single point with band energies, 3 runs (40 atoms, 12 k-points): from 9 s (bands at 17 k-points) to 22 s (bands at 32 k-points) on 16 vCPUs (AMD EPYC), summing to 44 s.", "Together these used 31 vCPU-minutes."]}}